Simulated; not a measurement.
{"formula": "Ag(NH3)I", "space_group": "P2_1/m", "property": "relaxed structure and formation energy", "method": {"name": "r²SCAN+rVV10", "program": "dft", "known_error": "On molecular and organic crystals with hydrogen in our tests, none with a Hubbard U, it put 14 formation energies 0.1 eV per atom below their measured enthalpies, and made volumes 5% too small, on average. Its competing phases and elements may have used any of our builds. Put on one zero, their energies agreed within 0.13 meV per atom in nine of ten, but about one magnetic run in fifty ended in another state."}, "notes": ["The values with spin–orbit coupling rest on a further run, with no atom moved. All the others leave it out.", "The hull is built from a list of measured and predicted phases of these elements, in the same method. Most of those were relaxed by a learned potential and then loosely by DFT, which in a few left the potential's cell as it was.", "In our tests the cohesive energies of 22 transition metals missed by 0.4 eV per atom on average, and a compound carries its elements' errors in proportion.", "The formation energy leaves out zero-point energy, which matters with so much hydrogen, and in our tests those of compounds rich in N–H bonds lay 0.06 to 0.19 eV per atom below their measured enthalpies.", "A label such as H1 counts that element's sites, in the structure's order.", "The formation energy is relative to fcc Ag, N₂ molecules, H₂ molecules and solid I₂.", "Our list of phases has no other structure of this formula, so none was compared.", "r²SCAN+rVV10 puts Cu's and Ag's filled d levels too high, so such a compound's gap is typically 0.6 to 1.1 eV too narrow, and can close."], "structure": {"cell": {"a": 4.457, "b": 5.964, "c": 6.996, "beta": 96.27}, "sites": [["Ag", "2e", 0.1332, 0.25, 0.0219], ["N", "2e", 0.9677, 0.25, 0.3106], ["H", "2e", 0.1406, 0.25, 0.4185], ["H", "4f", 0.1627, 0.6128, 0.6722], ["I", "2e", 0.5515, 0.25, 0.7656]], "relaxed_in": "r²SCAN+rVV10", "before_relaxation": {"source": "a calculated one, made by putting other elements into a structure from the Materials Project or the Crystallography Open Database and relaxing it with the learned potential PET-OMat", "space_group": "P2_1/m", "cell": {"a": 4.566, "b": 6.4, "c": 7.223, "beta": 97.92}, "sites": [["Ag", "2e", 0.1189, 0.25, 0.0196], ["N", "2e", 0.96, 0.25, 0.2962], ["H", "2e", 0.1257, 0.25, 0.4075], ["H", "4f", 0.1697, 0.6211, 0.6919], ["I", "2e", 0.5067, 0.25, 0.77]]}}, "values": {"formation_energy_eV_per_atom": -0.358, "energy_above_hull_meV_per_atom": 41, "cohesive_energy_eV_per_atom": 3.1, "band_gap_eV": 2.43, "gap_is_direct": false, "least_direct_gap_eV": 2.53, "density_g_per_cm3": 4.52, "volume_Å3_per_atom": 15.4, "magnetic_order": "none", "formation_energy_with_spin_orbit_eV_per_atom": -0.353, "band_gap_with_spin_orbit_eV": 2.39, "least_direct_gap_with_spin_orbit_eV": 2.5, "dimensions_of_bonding": 1, "is_polar": false, "nearest_neighbours_Å": {"N–H": 1.02, "Ag–N": 2.22, "Ag–I": 2.72}, "neighbours": {"Ag": "1 N at 2.22 Å, 4 I (1 at 2.72, 1 at 2.99 and 2 at 3.55 Å) and 2 Ag at 3.21 Å [distorted AgNI₄ trigonal bipyramid]", "N": "3 H at 1.02 Å and 1 Ag at 2.22 Å", "H1": "1 N at 1.02 Å, facing 1 I at 2.88 Å (N–H···I 170°)", "H2": "1 N at 1.02 Å, facing 1 I at 2.80 Å (N–H···I 160°)", "I": "4 Ag (1 at 2.72, 1 at 2.99 and 2 at 3.55 Å, the nearest two 103° apart)"}, "lowest_mixture_of_other_formulas": [{"formula": "NH4I", "space_group": "P4/nmm", "share_of_atoms": 0.75, "formation_energy_eV_per_atom": -0.499, "structure_is_from": "the Materials Project"}, {"formula": "Ag", "share_of_atoms": 0.125}, {"formula": "AgI", "space_group": "P6_3mc", "share_of_atoms": 0.083, "formation_energy_eV_per_atom": -0.269, "structure_is_from": "the Materials Project"}, {"formula": "N2", "space_group": "P4_2/mnm", "share_of_atoms": 0.042, "formation_energy_eV_per_atom": -0.047, "structure_is_from": "the Materials Project"}], "energy_above_that_mixture_meV_per_atom": 41}, "notes_on_the_results": {"notes": ["DFT reaches this structure both by itself and after a learned potential has taken the relaxation's first steps. No distortion of lower symmetry was looked for, except any that an order of spins or orbitals brings, so the crystal may be unstable against one.", "Through its 1 N and 4 I, Ag shares edges with 4 Ag, and corners with 4 Ag (Ag–I–Ag 103 to 114°).", "The strongest bonds, judged by their lengths, form chains, and the shortest contact between those is H–H at 2.79 Å. Between atoms other than H it is Ag–Ag at 3.21 Å.", "No moments survive from a start with parallel spins.", "The band gap is indirect, from a point near k = (0.07, 0.33, −0.17) to Γ. The least direct gap lies at Γ. Here k is in the reciprocal axes of the conventional cell."]}, "run_times": {"relaxation_and_ground_state": ["The learned potential PET-MAD, first guess at the structure, which DFT may not use (12 atoms): 11 s on 4 vCPUs (Intel Xeon).", "r²SCAN+rVV10 single point, 3 runs (12 atoms): from 8 s (36 k-points) to 14 s (40 k-points, spin-polarised) on 4 vCPUs (Intel Xeon), summing to 36 s.", "r²SCAN+rVV10 relaxation, 3 runs (12 atoms): from 8 s (36 k-points, 8 steps) to 25 s (224 k-points, 2 steps) on 16 vCPUs (Intel Xeon), summing to 46 s.", "r²SCAN+rVV10 relaxation (12 atoms, 36 k-points, 4 steps): 13 s on 4 vCPUs (Intel Xeon).", "r²SCAN+rVV10 single point with band energies (12 atoms, 54 k-points, bands at 130 k-points): 13 s on 16 vCPUs (Intel Xeon).", "r²SCAN+rVV10 single point with band energies, 2 runs (12 atoms, 54 k-points): 9 s (bands at 20 k-points) and 9 s (bands at 15 k-points) on 4 vCPUs (Intel Xeon).", "r²SCAN+rVV10+SOC single point with band energies (12 atoms, 36 k-points, bands at 13 k-points): 11 s on 16 vCPUs (Intel Xeon).", "Together these used 24 vCPU-minutes."]}}